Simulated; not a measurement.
{"formula": "TiSnO3", "space_group": "P2_1/m", "property": "lattice thermal conductivity", "of": {"temperature_K": 300}, "method": {"name": "the phonons' Boltzmann equation with three-phonon, four-phonon and isotope scattering, and wave-like tunnelling between branches, on forces from r²SCAN+rVV10", "program": "The DFT code, phono3py 4.13 and FourPhonon 1.3, with our own scripts for the force constants", "known_error": "In our test of r²SCAN+rVV10 near 300 K on 14 crystals of layers or chains, and none of molecules, it was typically a factor of 1.4 from the measured value, and mostly too high."}, "notes": ["The crystal is taken as perfectly ordered, and any mixing of its elements on one kind of site, as in a solid solution, would usually lower the conductivity, and greatly if their masses differ widely.", "The conductivity is a mean over directions, for the perfect lattice as it is at 0 K, whether or not that survives to this temperature.", "The force constants were fitted to the forces in 142 randomly displaced supercells, with Born charges found by perturbation theory with r²SCAN.", "Across weak bonds the value is the least sure: in three layered crystals, other random supercells moved it by 11 to 24%, and the ratio of the best direction to the worst by up to 37%.", "The strongest bonds set the cubic forces' share, which says little of a loosely held atom.", "The carriers' medians are weighted by the heat that each mode carries, and that of the free path needn't be the product of the other two. These medians follow whichever modes still carry the heat, so more scattering can raise them.", "The carriers' speed along a direction is only its part that way, and the figures that name no direction are of the mean.", "Branches are counted from the lowest at each wavevector.", "The phonons' mesh has 945 wavevectors, and a listed mode's share of the heat is that of all its equivalent wavevectors together. The modes nearest Γ also stand for the longer waves that the mesh misses, so their shares, and those of the lowest frequencies, depend on the mesh. The four-phonon rates are sampled at random, so the lifetime and share of a mode that is scattered mostly that way can be far off.", "Tunnelling between branches is in the conductivity, and is left out of the shares of the heat and of the medians.", "The grains' walls are taken to scatter every phonon. The values by axis within one grain have the bulk crystal's tunnelling.", "Wavevectors q are in the reciprocal axes of the conventional cell.", "The values leave out spin–orbit coupling.", "The remaining notes are on the crystal's structure and ground state.", "The gap in r²SCAN+rVV10 is typically 20 to 30% too narrow, by our tests."], "caution": "Some of these results are doubtful; see the notes after them.", "values": {"conductivity_W_per_m_K": 3.7, "conductivity_by_axis_W_per_m_K": {"a": 2.3, "b": 5.3, "c": 3.4}, "isotopically_pure_conductivity_W_per_m_K": 3.7, "conductivity_in_100_nm_grains_W_per_m_K": 2.9, "conductivity_by_axis_within_one_100_nm_grain_W_per_m_K": {"a": 1.9, "b": 4.4, "c": 2.4}, "frequency_below_which_heat_is_carried_in_100_nm_grains_cm-1": {"50%": 72, "90%": 354}, "percent_of_heat_by_the_lowest_three_branches_in_100_nm_grains": 53, "lattice_thermal_diffusivity_mm2_per_s": 1.6, "isochoric_heat_capacity_MJ_per_m3_K": 2.31, "heat_carriers": {"median_free_path_nm": 15, "median_speed_km_per_s": 2.5, "median_lifetime_ps": 6.3, "percent_of_heat_capacity_that_carries_half_the_heat": 1.5}, "heat_carriers_along_the_best_direction": {"median_speed_km_per_s": 2.1, "median_lifetime_ps": 4.0, "percent_of_heat_capacity_that_carries_half_the_heat": 2.2}, "heat_carriers_along_the_worst_direction": {"median_speed_km_per_s": 1.6, "median_lifetime_ps": 7.6, "percent_of_heat_capacity_that_carries_half_the_heat": 0.57}, "frequency_below_which_heat_is_carried_cm-1": {"50%": 54, "90%": 311}, "percent_of_heat_by_frequency_cm-1": {"0 to 50": 47, "50 to 100": 24, "100 to 150": 8, "150 to 200": 4, "200 to 250": 4, "250 to 300": 3, "300 to 350": 3, "350 to 400": 2, "400 to 450": 1, "over 450": 5}, "percent_of_heat_by_branch": {"1": 20, "2": 25, "3": 18, "4": 5, "5": 4, "6": 2, "7 to 30": 26}, "modes_that_carry_the_most_heat": [{"branch": 2, "at": "q = (1/9, 0, 0)", "equivalent_wavevectors": 2, "frequency_cm-1": 15, "speed_km_per_s": 3.0, "lifetime_ps": 110, "percent_of_heat": 3.4}, {"branch": 3, "at": "q = (0, 0, 1/7)", "equivalent_wavevectors": 2, "frequency_cm-1": 34, "speed_km_per_s": 4.3, "lifetime_ps": 44, "percent_of_heat": 3.3}, {"branch": 2, "at": "q = (1/9, 1/15, 0)", "equivalent_wavevectors": 4, "frequency_cm-1": 24, "speed_km_per_s": 2.9, "lifetime_ps": 44, "percent_of_heat": 2.2}, {"branch": 3, "at": "q = (0, 1/15, 0)", "equivalent_wavevectors": 2, "frequency_cm-1": 31, "speed_km_per_s": 4.8, "lifetime_ps": 26, "percent_of_heat": 1.9}, {"branch": 1, "at": "q = (0, 0, 1/7)", "equivalent_wavevectors": 2, "frequency_cm-1": 14, "speed_km_per_s": 1.9, "lifetime_ps": 130, "percent_of_heat": 1.8}, {"branch": 3, "at": "q = (1/9, 0, −1/7)", "equivalent_wavevectors": 2, "frequency_cm-1": 31, "speed_km_per_s": 3.9, "lifetime_ps": 30, "percent_of_heat": 1.7}, {"branch": 2, "at": "q = (0, 1/15, 1/7)", "equivalent_wavevectors": 4, "frequency_cm-1": 29, "speed_km_per_s": 2.9, "lifetime_ps": 30, "percent_of_heat": 1.6}, {"branch": 2, "at": "q = (0, 1/15, 0)", "equivalent_wavevectors": 2, "frequency_cm-1": 18, "speed_km_per_s": 3.1, "lifetime_ps": 50, "percent_of_heat": 1.6}], "heat_capacity_weighted_anharmonic_linewidth_percent_of_frequency": 4.4, "cubic_forces_at_classical_thermal_displacements_percent_of_harmonic": 15, "four_phonon_percent_of_heat_carrying_phonons_scattering": 15, "tunnelling_percent_of_conductivity": 12}, "structure": {"cell": {"a": 6.151, "b": 3.658, "c": 6.702, "beta": 111.4}, "sites": [["Ti", "2e", 0.0178, 0.25, 0.1936], ["Sn", "2e", 0.4196, 0.25, 0.7225], ["O", "2e", 0.0532, 0.25, 0.902], ["O", "2e", 0.3091, 0.25, 0.3865], ["O", "2e", 0.8059, 0.25, 0.3269]], "relaxed_in": "r²SCAN+rVV10", "starting_structure": "a calculated one from the Alexandria database"}, "ground_state": {"method": "r²SCAN+rVV10", "program": "dft", "energy_above_hull_meV_per_atom": 68, "magnetic_order": "none"}, "notes_on_the_results": {"notes": ["The conductivity would be 18% higher without four-phonon scattering, and 1% lower in the relaxation-time approximation.", "Our own correction for the longest sound waves, which phono3py's mesh samples poorly, gives 11% of the conductivity.", "Tunnelling isn't calculated again for the mean values without four-phonon scattering, with one isotope of each element and in grains, but is held at 0.46 W/(m K).", "By the fitted force constants, the lowest optical mode at Γ is 51 cm⁻¹, moving the atoms mostly along b, with 97% of its kinetic energy on Sn; and the lowest mode of the waves that double the cell, at q = (1/2, 0, 0), is 32 cm⁻¹, moving the atoms mostly along b, with 84% of its kinetic energy on Sn. Under 40 cm⁻¹ the fit can be off by tens of cm⁻¹, and can hide a weak instability.", "At 300 K its phonons are strongly damped. Heat then also shifts their frequencies, which is left out, and can change the value by a third or more.", "A separate calculation of its harmonic spectrum, by frozen waves, found no imaginary mode at its own wavevectors.", "The remaining notes are on the crystal's structure and ground state.", "Another structure of this formula, one from the Materials Project in space group R-3, lies 41 meV per atom below the crystal."]}, "run_times": {"this_property": ["Drawing of randomly displaced supercells: 1 s on 4 vCPUs (AMD EPYC).", "r²SCAN+rVV10 single point, 102 runs: from 10 s (30 atoms, 2×2×2 k-mesh) to 30 s (40 atoms, 2×2×2 k-mesh) on 4 vCPUs (AMD EPYC), summing to 35 min.", "r²SCAN+rVV10 single point, 44 runs: from 9 s (50 atoms, 8 k-points) to 17 s (50 atoms, 2×2×2 k-mesh) on 16 vCPUs (AMD EPYC), summing to 9.1 min.", "r²SCAN DFPT permittivity and Born charges with their ground state (10 atoms, 96 k-points, further k-points of its own for the field's response): 15 s on 16 vCPUs (AMD EPYC).", "phono3py and FourPhonon, phonon Boltzmann transport with three-phonon scattering and randomly sampled four-phonon processes, after a fit of force constants to given forces (10 atoms, 945 three-phonon q-points): 4.6 min on 16 vCPUs (AMD EPYC).", "Together these used 6.0 vCPU-hours."]}}